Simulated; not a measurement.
{"formula": "La2IrAu3Al4", "space_group": "P-4m2", "property": "Bader charges", "method": {"name": "r²SCAN, with Bader's analysis of the density", "program": "our DFT code", "known_error": "In our tests on over 100 crystals, our DFT code's and VASP's mean charges of an element differed by 0.01 e in the median, and by about 0.3 e at most, in perchlorates, where our DFT code's match a calculation with all the electrons."}, "notes": ["Sites are numbered by element in the order of the structure's list, and are given only where an element's atoms differ by 0.05 e or more.", "A Bader charge is not an oxidation state: in a salt it's usually smaller, and in an alloy it also counts how the atoms share the space.", "Our own script averages the atoms' charges, and gives any maximum of the density on a bond between two like atoms of a non-metal or metalloid to those atoms.", "Electrons between the atoms, as in an electride, count as an atom's unless the density has a maximum there.", "The values leave out spin–orbit coupling."], "values": {"mean_charges_e": {"La": 1.61, "Ir": -2.24, "Au": -2.54, "Al": 1.66}, "charges_of_unlike_sites_e": {"Au1": -1.77, "Au2": -2.93, "Al1": 1.57, "Al2": 1.55, "Al3": 1.77}, "mean_basin_volumes_Å3": {"La": 21.7, "Ir": 29.1, "Au": 32.0, "Al": 8.5}}, "structure": {"cell": {"a": 4.388, "c": 10.514}, "sites": [["La", "2g", 0, 0.5, 0.2469], ["Ir", "1a", 0, 0, 0], ["Au", "1b", 0.5, 0.5, 0], ["Au", "2g", 0, 0.5, 0.6341], ["Al", "1c", 0.5, 0.5, 0.5], ["Al", "1d", 0, 0, 0.5], ["Al", "2g", 0, 0.5, 0.8785]], "relaxed_in": "r²SCAN", "starting_structure": "a calculated one from the Alexandria database"}, "ground_state": {"method": "r²SCAN", "program": "our DFT code", "energy_above_hull_meV_per_atom": 45, "magnetic_order": "none"}, "run_times": {"this_property": ["Our DFT code, r²SCAN single point with Bader charges (10 atoms, 432 k-points): 40 s on 4 vCPUs (AMD EPYC)."]}}